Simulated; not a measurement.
{"formula": "Ag7PbP3S12", "space_group": "P2_1/c", "property": "relaxed structure and ground state", "method": {"name": "BEEF-vdW", "program": "VASP 6.6.1", "in_general": "The crystal is relaxed with density functional theory in VASP, a plane-wave PAW code, using BEEF-vdW, a nonlocal van der Waals functional that was trained on molecules, solids and surfaces, with spin. DFT starts from a learned potential's guess (PET-MAD or PET-OMat) where that lies near the starting structure, and from the starting structure too where the guess goes far. A few collinear magnetic orders are tried wherever a moment survives, and the relaxation keeps the starting symmetry unless such an order lowers it. All this is at 0 K, for perfectly ordered crystals, without zero-point energy, spin–orbit coupling or a Hubbard U. VASP gives the energies, forces and stresses, and our own optimiser moves the atoms and the cell, with the stress corrected for the finite cutoff.", "caveats": ["Spin–orbit coupling, which is left out, may narrow this gap. In our tests on 186 insulators with lead, pooled over methods from PBE and r²SCAN to hybrids and G₀W₀, it took 0.3 eV off the gap in the median, and up to 1.4."]}, "structure": {"cell": {"a": 11.148, "b": 10.156, "c": 21.935, "beta": 119.29}, "sites": [["Ag", "4e", 0.0214, 0.1095, 0.4194], ["Ag", "4e", 0.0378, 0.6067, 0.5681], ["Ag", "4e", 0.308, 0.1157, 0.2396], ["Ag", "4e", 0.3362, 0.6309, 0.0879], ["Ag", "4e", 0.3587, 0.6491, 0.9165], ["Ag", "4e", 0.3841, 0.5068, 0.529], ["Ag", "4e", 0.3926, 0.1021, 0.7602], ["Pb", "4e", 0.0747, 0.5429, 0.2902], ["P", "4e", 0.0338, 0.7466, 0.4194], ["P", "4e", 0.3152, 0.7412, 0.7319], ["P", "4e", 0.3317, 0.25, 0.4036], ["S", "4e", 0.077, 0.2408, 0.6882], ["S", "4e", 0.0976, 0.249, 0.0409], ["S", "4e", 0.1211, 0.2432, 0.3496], ["S", "4e", 0.1415, 0.5672, 0.4367], ["S", "4e", 0.1761, 0.6012, 0.9566], ["S", "4e", 0.2019, 0.712, 0.7826], ["S", "4e", 0.2432, 0.5867, 0.1719], ["S", "4e", 0.283, 0.5867, 0.6633], ["S", "4e", 0.3817, 0.0701, 0.873], ["S", "4e", 0.4022, 0.2506, 0.0093], ["S", "4e", 0.4114, 0.0933, 0.3739], ["S", "4e", 0.4809, 0.248, 0.1963]], "relaxed_in": "BEEF-vdW", "starting_structure": "a measured one from the Crystallography Open Database", "before_relaxation": {"space_group": "P2_1/c", "cell": {"a": 10.74, "b": 9.899, "c": 21.078, "beta": 118.68}, "sites": [["Ag", "4e", 0.0198, 0.1054, 0.4298], ["Ag", "4e", 0.0321, 0.6089, 0.5712], ["Ag", "4e", 0.3215, 0.1099, 0.2414], ["Ag", "4e", 0.3365, 0.6953, 0.0858], ["Ag", "4e", 0.3581, 0.6426, 0.9187], ["Ag", "4e", 0.3824, 0.5097, 0.5307], ["Ag", "4e", 0.3886, 0.1053, 0.7566], ["Pb", "4e", 0.0662, 0.5434, 0.2809], ["P", "4e", 0.0272, 0.7434, 0.417], ["P", "4e", 0.3133, 0.7493, 0.732], ["P", "4e", 0.3305, 0.2486, 0.4052], ["S", "4e", 0.0863, 0.2434, 0.6935], ["S", "4e", 0.1126, 0.2418, 0.0444], ["S", "4e", 0.115, 0.2376, 0.3516], ["S", "4e", 0.1424, 0.567, 0.4332], ["S", "4e", 0.173, 0.6031, 0.9599], ["S", "4e", 0.1973, 0.7095, 0.7837], ["S", "4e", 0.2389, 0.5788, 0.1696], ["S", "4e", 0.286, 0.5947, 0.66], ["S", "4e", 0.3788, 0.0693, 0.8726], ["S", "4e", 0.4021, 0.2494, 0.0137], ["S", "4e", 0.4211, 0.092, 0.3771], ["S", "4e", 0.4795, 0.2376, 0.1927]]}}, "values": {"volume_Å3_per_atom": 23.54, "density_g_per_cm3": 4.42, "formation_energy_eV_per_atom": -0.24, "band_gap_eV": 1.82, "least_direct_gap_eV": 1.82, "magnetic_order": "none"}, "measured": ["The calculation began from the structure of COD 4344998 (Fan et al., Inorganic Chemistry, 2017, doi:10.1021/acs.inorgchem.6b02667)."], "notes_on_the_results": {"notes": ["Relaxed Ag₇PbP₃S₁₂: space group P2_1/c, 92 atoms in the primitive cell, 23.54 Å³ per atom, 4.42 g/cm³", "Neighbours: Ag1 and Ag3 have 4 S at 2.58 to 2.86 Å and 1 Ag at 2.98 to 3.00 Å [AgS₄ tetrahedron, uneven bonds, angles 92 to 121°]. Ag2 has 3 S (1 at 2.51, 1 at 2.56 and 1 at 2.63 Å) and 1 Ag at 3.00 Å [AgS₃, flat, with angles of 105, 118 and 137°]. Ag4 has 3 S (1 at 2.54 and 2 at 2.56 Å) [AgS₃, with angles of 114, 119 and 121°]. Ag5 has 4 S at 2.56 to 2.79 Å [AgS₄, with angles of 89 to 127°]. Ag6 has 3 S (1 at 2.52, 1 at 2.54 and 1 at 2.67 Å) [AgS₃, flat, with angles of 104, 105 and 151°]. Ag7 has 5 S (3 at 2.56 to 2.65 and 2 at 3.16 to 3.38 Å) and 1 Ag at 2.98 Å [1 more S at 3.77 Å]. Pb has 6 S at 2.91 to 3.43 Å [2 more S at 3.66 to 3.73 Å]. P1, P2 and P3 have 4 S at 2.04 to 2.11 Å. S1 has 1 P at 2.07 Å, 2 Ag at 2.68 and 3.38 Å and 1 Pb at 2.95 Å. S2, S10 and S12 have 1 P at 2.04 to 2.05 Å and 2 Ag at 2.56 to 2.86 Å. S3 has 1 P at 2.05 Å, 1 Ag at 2.66 Å (P–S–Ag 112°) and 2 Pb at 3.25 and 3.43 Å. S4 and S9 have 1 P at 2.11 Å, 2 Ag at 2.52 to 2.63 Å and 1 Pb at 2.93 to 3.20 Å. S5, S7 and S11 have 1 P at 2.07 to 2.10 Å and 3 Ag at 2.54 to 2.79 Å. S6 has 1 P at 2.07 Å, 1 Ag at 2.66 Å and 1 Pb at 2.91 Å. S8 has 1 P at 2.08 Å and 3 Ag (1 at 2.51, 1 at 2.58 and 1 at 3.16 Å). The shortest Ag–P distance is 3.48 Å and Pb–P 3.71 Å.", "DFT ends in this structure both from the starting structure and from a learned potential's guess.", "Formation energy: −0.240 eV per atom, from fcc Ag (space group Fm-3m), fcc Pb (space group Fm-3m), black P (space group Cmce; measured enthalpies usually start from red P or else from white P, which lies higher) and orthorhombic S₈ (space group Fddd).", "Magnetism: no moments survive from a start with parallel spins.", "Band gap (BEEF-vdW): 1.82 eV, direct, at Γ. Spin–orbit coupling, which is left out, may narrow this gap. In our tests on 186 insulators with lead, pooled over methods from PBE and r²SCAN to hybrids and G₀W₀, it took 0.3 eV off the gap in the median, and up to 1.4."]}, "run_times": {"this_calculation": ["The learned potential PET-MAD, first guess at the structure, which DFT may not use (92 atoms): 18 s on 4 vCPUs (Intel Xeon).", "VASP, BEEF-vdW single point, 3 runs (92 atoms): from 36 min (4 k-points, spin-polarised, light settings) to 67 min (12 k-points) on 32 vCPUs (AMD EPYC), summing to 2.4 h.", "The learned potential PET-OMat, finite-difference Hessian to precondition DFT's relaxation, 2 runs (92 atoms): 29 s each on 4 vCPUs.", "VASP, BEEF-vdW relaxation, 2 runs (92 atoms, 4 k-points): 5.4 h (9 steps) and 6.1 h (12 steps) on 32 vCPUs (AMD EPYC).", "VASP, BEEF-vdW single point with band energies (92 atoms, 9 k-points, bands at 43 k-points): 4.3 h on 32 vCPUs (AMD EPYC).", "Together these used 579 vCPU-hours."]}}